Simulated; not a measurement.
{"material": "RuAl(110) on HfO₂(−111) (baddeleyite structure)", "family": "metal films on oxides and halides", "design": {"metal": "RuAl(110)", "substrate": "HfO2(-111)"}, "interface": "RuAl(110) on HfO₂(−111) (baddeleyite structure)", "metal_structure": "caesium chloride", "model": "A clean film on a clean face, at 0 K. It is strained to a common cell with at least six of its atoms to a layer, and never to a smaller one or a multiple of that, even where the two lattices match, so it usually meets the face at many different sites. The work of adhesion is the work to part them, or twice the metal's surface energy if that is less. The contact angle follows from it by the Young–Dupré equation.", "method": "r²SCAN+rVV10 with PAW at 450 eV, in the DFT code. The learned potential PET-MAD searched for the face's reconstruction and the film's placing, and DFT relaxed the lowest that it found, with the ceramic's lower half held and the film's outer layers rigid. There is no dipole correction. Each material's crystal and surface energy, and an insulator's band edges, were calculated once beforehand, and aren't among this design's timed runs.", "check_against_measurements": {"summary": "The work of adhesion was compared with published wetting, mostly read at second hand (Harding 1970, Ogino 1973, Li 1992, Gladkikh 2015, and others). Nearly all is of liquid drops, whose works were divided by 0.78, the median ratio of the liquids' measured tensions to the calculated surface energies. On 46 pairs, changes were 0.73 J/m² off, against 0.84 for predicting none, but changes of substrate alone were no better than predicting none, and Fe, Co and Ni on silica came out about 1 J/m² too low. So the least change is supported only for a change of metal. A single contact angle, fitted to all pairs, does better, at 0.60. Pairs that reacted in the laboratory were left out, though some are allowed here, such as Ti on MgO. The angle was not scored, and the height and the barrier are unchecked. Three pairs that were found later, on Y₂O₃ and BaTiO₃, were missed by 0.4 to 0.6 J/m², and leave those figures nearly as they are. Only 16 of the listed crystals were compared, so the rest are unchecked, as are films of Sb, Bi and compounds.", "properties": {"work of adhesion": {"bar": "missed, with an error in a change of 0.73 J/m² where at most 0.45 was allowed, and 73% of signs right where 80% were needed", "least_change_taken_as_resolved": "0.8 J/m²"}}, "failed": {"a work of adhesion's change between two substrates": "an error in a change of 0.68 J/m², against a bar of 0.45 and 0.60 for predicting no change"}}, "warnings": ["The film is perfectly ordered, and none of its elements is let gather at a face. Its contact angle is only formal."], "work_of_adhesion_J_per_m2": 1.49, "work_to_part_J_per_m2": 1.49, "work_to_part_before_sides_relax_J_per_m2": 2.32, "work_to_part_by_PET_MAD_J_per_m2": 1.16, "given_back_as_sides_relax_J_per_m2": {"film": 0.17, "ceramic": 0.67}, "contact_angle_degrees": 117, "metal_surface_energy_J_per_m2": 2.7, "ceramic_surface_energy_mean_of_both_faces_J_per_m2": 1.49, "first_layer_above_highest_ceramic_atom_angstrom": 1.4, "first_layer_to_nearest_ceramic_atom": {"Al–O": {"least_angstrom": 1.95, "mean_angstrom": 2.27, "film_atoms": 7, "film_atoms_near_the_least": 4, "near_means_within_angstrom": 0.35}, "Al–Hf": {"least_angstrom": 2.82, "mean_angstrom": 3.15, "film_atoms": 7, "film_atoms_near_the_least": 4, "near_means_within_angstrom": 0.35}, "Ru–O": {"least_angstrom": 2.15, "mean_angstrom": 2.31, "film_atoms": 7, "film_atoms_near_the_least": 7, "near_means_within_angstrom": 0.35}, "Ru–Hf": {"least_angstrom": 2.68, "mean_angstrom": 3.06, "film_atoms": 7, "film_atoms_near_the_least": 3, "near_means_within_angstrom": 0.35}}, "in_the_top_angstrom_of_a_cell_of_the_bare_face": "4 O and 1 Hf", "area_angstrom2": 87.3, "film_principal_strains": [0.0442, -0.0471], "angle_as_laid_between_film_shortest_in_plane_bond_and_face_shortest_repeat_degrees": 21.1, "k_mesh": [4, 2, 1], "electron_barrier_with_HSE06_edges_eV": 2.02, "ceramic_HSE06_gap_on_its_mesh_eV": 5.71, "barrier_range_over_the_middle_atoms_eV": 0.84, "barrier_definition": "The bulk's HSE06 conduction edge, lined up on the electrostatic potential at the slab's middle atoms, less the slab's r²SCAN+rVV10 Fermi level. The range is the span of those atoms' line-ups. That span is between single sites of a thin, relaxed slab, and isn't the mean's error. In 173 test designs the innermost atoms alone moved the mean by at most about 0.25 eV.", "bulk_HSE06_and_r2SCAN_edges_seconds_on_16_CPUs": 60, "crystals": ["HfO₂ is indexed in P21/c, with a = 5.092 Å, b = 5.184 Å, c = 5.259 Å, β = 99.3°, as DFT relaxed it.", "RuAl is indexed in Pm-3m, with a = 2.977 Å, as DFT relaxed it. It started from the Crystallography Open Database's entry 1527371, which PET-MAD relaxed first."], "structure_relaxed_by_PET_MAD": {"cell_angstrom": [[3.222, 6.513, 0.0], [-10.182, 6.513, 0.0], [0.0, 0.0, 27.671]], "elements": ["O", "O", "O", "O", "O", "O", "Hf", "Hf", "O", "O", "Hf", "Hf", "Hf", "Hf", "O", "O", "Hf", "Hf", "O", "O", "O", "O", "O", "O", "O", "O", "O", "O", "O", "O", "Hf", "Hf", "O", "O", "Hf", "Hf", "Hf", "Hf", "O", "O", "Hf", "Hf", "O", "O", "O", "O", "O", "O", "O", "O", "O", "O", "O", "O", "Hf", "Hf", "O", "O", "Hf", "Hf", "Hf", "Hf", "O", "O", "Hf", "Hf", "O", "O", "O", "O", "O", "O", "Al", "Al", "Al", "Al", "Al", "Al", "Al", "Ru", "Ru", "Ru", "Ru", "Ru", "Ru", "Ru", "Al", "Al", "Al", "Al", "Al", "Al", "Al", "Ru", "Ru", "Ru", "Ru", "Ru", "Ru", "Ru", "Al", "Al", "Al", "Al", "Al", "Al", "Al", "Ru", "Ru", "Ru", "Ru", "Ru", "Ru", "Ru", "Al", "Al", "Al", "Al", "Al", "Al", "Al", "Ru", "Ru", "Ru", "Ru", "Ru", "Ru", "Ru"], "positions_angstrom": [[-1.777, 8.103, 5.5], [-8.479, 8.103, 5.5], [-2.051, 2.442, 5.941], [-5.531, 8.955, 5.941], [-3.516, 5.781, 6.031], [-6.996, 12.294, 6.031], [-0.054, 1.502, 6.378], [-3.534, 8.015, 6.378], [0.093, 3.618, 6.38], [-3.387, 10.131, 6.38], [-1.897, 4.388, 6.647], [-5.377, 10.902, 6.647], [1.404, 5.097, 6.925], [-5.298, 5.097, 6.925], [-0.534, 5.974, 6.684], [-7.236, 5.974, 6.684], [-0.424, 8.026, 6.936], [-7.126, 8.026, 6.936], [-3.848, 3.661, 7.434], [-7.328, 10.174, 7.434], [1.572, 7.061, 7.64], [-5.13, 7.061, 7.64], [-2.363, 7.959, 7.983], [-9.065, 7.959, 7.983], [-1.662, 4.091, 8.615], [-5.142, 10.605, 8.615], [1.119, 4.788, 8.985], [-5.583, 4.788, 8.985], [-0.148, 8.24, 9.221], [-6.85, 8.24, 9.221], [-3.614, 3.913, 9.527], [-7.094, 10.426, 9.527], [-3.41, 5.942, 9.63], [-6.89, 12.456, 9.63], [1.348, 6.828, 9.787], [-5.354, 6.828, 9.787], [-2.122, 7.497, 9.957], [-8.824, 7.497, 9.957], [-0.584, 1.861, 10.156], [-4.084, 8.389, 10.148], [-0.398, 3.884, 10.225], [-3.861, 10.406, 10.232], [-0.6, 6.07, 10.514], [-7.314, 6.083, 10.575], [-1.899, 9.527, 10.768], [-8.585, 9.516, 10.796], [-2.309, 3.81, 11.126], [-5.806, 10.339, 11.152], [1.563, 6.334, 11.84], [-5.132, 6.328, 11.811], [-2.347, 7.237, 12.083], [-9.049, 7.206, 12.187], [-0.113, 4.117, 12.369], [-3.616, 10.629, 12.386], [-0.407, 6.317, 12.608], [-7.051, 6.316, 12.691], [-0.194, 8.327, 12.778], [-6.871, 8.33, 12.748], [-2.154, 9.202, 12.976], [1.322, 2.686, 12.932], [-2.089, 3.363, 13.14], [-5.558, 9.864, 13.119], [-4.08, 4.193, 13.396], [-7.541, 10.691, 13.487], [2.847, 6.307, 13.409], [-3.763, 6.302, 13.32], [-0.605, 1.946, 13.65], [-4.055, 8.418, 13.685], [-1.922, 5.384, 13.691], [-5.373, 11.892, 13.823], [0.648, 6.157, 14.404], [-5.683, 6.216, 14.41], [-6.709, 17.613, 15.782], [-10.496, 13.832, 15.741], [-10.995, 16.587, 15.729], [-15.333, 15.704, 16.007], [-11.548, 19.416, 16.006], [-15.835, 18.484, 15.791], [-6.106, 14.776, 15.925], [-7.575, 10.13, 15.607], [-7.969, 12.946, 15.984], [-8.537, 15.627, 15.778], [-12.92, 14.789, 15.625], [-9.193, 18.461, 15.778], [-13.467, 17.6, 15.848], [-13.962, 20.309, 15.894], [-7.797, 11.476, 17.935], [-8.332, 14.331, 17.994], [-8.876, 17.076, 17.894], [-13.16, 16.135, 17.885], [-12.635, 13.379, 17.881], [-13.699, 18.94, 17.96], [-14.241, 21.763, 17.923], [-6.441, 16.194, 17.96], [-10.237, 12.436, 17.928], [-10.76, 15.211, 17.892], [-11.828, 20.806, 18.002], [-11.27, 17.985, 17.958], [-15.582, 17.105, 17.974], [-5.917, 13.37, 17.974], [-6.732, 17.552, 20.065], [-10.488, 13.83, 20.065], [-11.022, 16.622, 20.065], [-15.312, 15.691, 20.065], [-11.556, 19.413, 20.065], [-15.846, 18.482, 20.065], [-6.198, 14.761, 20.065], [-7.542, 10.108, 20.065], [-8.076, 12.9, 20.065], [-8.61, 15.691, 20.065], [-12.9, 14.761, 20.065], [-9.144, 18.482, 20.065], [-13.434, 17.552, 20.065], [-13.968, 20.343, 20.065], [-7.809, 11.504, 22.17], [-8.343, 14.295, 22.17], [-8.877, 17.087, 22.17], [-13.167, 16.156, 22.17], [-12.633, 13.365, 22.17], [-13.701, 18.948, 22.17], [-14.235, 21.739, 22.17], [-6.465, 16.156, 22.17], [-10.221, 12.434, 22.17], [-10.755, 15.226, 22.17], [-11.823, 20.809, 22.17], [-11.289, 18.017, 22.17], [-15.579, 17.087, 22.17], [-5.931, 13.365, 22.17]]}, "structure_relaxed_by_DFT": {"cell_angstrom": [[3.222, 6.513, 0.0], [-10.182, 6.513, 0.0], [0.0, 0.0, 27.671]], "elements": ["O", "O", "O", "O", "O", "O", "Hf", "Hf", "O", "O", "Hf", "Hf", "Hf", "Hf", "O", "O", "Hf", "Hf", "O", "O", "O", "O", "O", "O", "O", "O", "O", "O", "O", "O", "Hf", "Hf", "O", "O", "Hf", "Hf", "Hf", "Hf", "O", "O", "Hf", "Hf", "O", "O", "O", "O", "O", "O", "O", "O", "O", "O", "O", "O", "Hf", "Hf", "O", "O", "Hf", "Hf", "Hf", "Hf", "O", "O", "Hf", "Hf", "O", "O", "O", "O", "O", "O", "Al", "Al", "Al", "Al", "Al", "Al", "Al", "Ru", "Ru", "Ru", "Ru", "Ru", "Ru", "Ru", "Al", "Al", "Al", "Al", "Al", "Al", "Al", "Ru", "Ru", "Ru", "Ru", "Ru", "Ru", "Ru", "Al", "Al", "Al", "Al", "Al", "Al", "Al", "Ru", "Ru", "Ru", "Ru", "Ru", "Ru", "Ru", "Al", "Al", "Al", "Al", "Al", "Al", "Al", "Ru", "Ru", "Ru", "Ru", "Ru", "Ru", "Ru"], "positions_angstrom": [[-1.777, 8.103, 5.5], [-8.479, 8.103, 5.5], [-2.051, 2.442, 5.941], [-5.531, 8.955, 5.941], [-3.516, 5.781, 6.031], [-6.996, 12.294, 6.031], [-0.054, 1.502, 6.378], [-3.534, 8.015, 6.378], [0.093, 3.618, 6.38], [-3.387, 10.131, 6.38], [-1.897, 4.388, 6.647], [-5.377, 10.902, 6.647], [1.404, 5.097, 6.925], [-5.298, 5.097, 6.925], [-0.534, 5.974, 6.684], [-7.236, 5.974, 6.684], [-0.424, 8.026, 6.936], [-7.126, 8.026, 6.936], [-3.848, 3.661, 7.434], [-7.328, 10.174, 7.434], [1.572, 7.061, 7.64], [-5.13, 7.061, 7.64], [-2.363, 7.959, 7.983], [-9.065, 7.959, 7.983], [-1.662, 4.091, 8.615], [-5.142, 10.605, 8.615], [1.119, 4.788, 8.985], [-5.583, 4.788, 8.985], [-0.148, 8.24, 9.221], [-6.85, 8.24, 9.221], [-3.614, 3.913, 9.527], [-7.094, 10.426, 9.527], [-3.41, 5.942, 9.63], [-6.89, 12.456, 9.63], [1.348, 6.828, 9.787], [-5.354, 6.828, 9.787], [-2.122, 7.497, 9.957], [-8.824, 7.497, 9.957], [-0.593, 1.863, 10.138], [-4.091, 8.388, 10.14], [-0.395, 3.883, 10.225], [-3.863, 10.411, 10.237], [-0.614, 6.064, 10.486], [-7.322, 6.078, 10.547], [-1.904, 9.525, 10.743], [-8.595, 9.515, 10.762], [-2.313, 3.813, 11.104], [-5.81, 10.345, 11.124], [1.549, 6.308, 11.804], [-5.138, 6.272, 11.776], [-2.354, 7.224, 12.059], [-9.067, 7.2, 12.148], [-0.116, 4.095, 12.348], [-3.628, 10.605, 12.37], [-0.412, 6.311, 12.592], [-7.059, 6.308, 12.696], [-0.189, 8.315, 12.724], [-6.862, 8.314, 12.644], [-2.159, 9.193, 12.958], [1.313, 2.663, 12.906], [-2.089, 3.345, 13.112], [-5.561, 9.832, 13.083], [-4.09, 4.173, 13.358], [-7.555, 10.669, 13.412], [2.842, 6.285, 13.381], [-3.773, 6.28, 13.284], [-0.625, 1.92, 13.606], [-4.074, 8.379, 13.621], [-1.929, 5.362, 13.639], [-5.414, 11.863, 13.769], [0.647, 6.145, 14.399], [-5.707, 6.225, 14.368], [-6.701, 17.619, 15.768], [-10.496, 13.828, 15.725], [-10.996, 16.573, 15.72], [-15.342, 15.699, 15.976], [-11.563, 19.399, 15.98], [-15.818, 18.474, 15.708], [-6.085, 14.787, 15.878], [-7.564, 10.129, 15.59], [-7.946, 12.958, 15.991], [-8.533, 15.614, 15.772], [-12.896, 14.802, 15.622], [-9.216, 18.441, 15.768], [-13.452, 17.559, 15.854], [-13.983, 20.314, 15.834], [-7.797, 11.458, 17.919], [-8.33, 14.334, 17.995], [-8.877, 17.071, 17.886], [-13.149, 16.133, 17.9], [-12.628, 13.381, 17.869], [-13.689, 18.949, 17.937], [-14.231, 21.763, 17.906], [-6.444, 16.185, 17.923], [-10.228, 12.434, 17.887], [-10.749, 15.208, 17.872], [-11.829, 20.802, 17.961], [-11.263, 17.984, 17.937], [-15.552, 17.123, 17.936], [-5.917, 13.354, 17.908], [-6.717, 17.553, 20.027], [-10.473, 13.832, 20.027], [-11.007, 16.623, 20.027], [-15.297, 15.692, 20.027], [-11.541, 19.414, 20.027], [-15.831, 18.484, 20.027], [-6.183, 14.762, 20.027], [-7.527, 10.11, 20.027], [-8.061, 12.901, 20.027], [-8.595, 15.692, 20.027], [-12.885, 14.762, 20.027], [-9.129, 18.484, 20.027], [-13.419, 17.553, 20.027], [-13.953, 20.345, 20.027], [-7.794, 11.505, 22.132], [-8.328, 14.297, 22.132], [-8.862, 17.088, 22.132], [-13.152, 16.158, 22.132], [-12.618, 13.366, 22.132], [-13.686, 18.949, 22.132], [-14.22, 21.74, 22.132], [-6.45, 16.158, 22.132], [-10.206, 12.436, 22.132], [-10.74, 15.227, 22.132], [-11.808, 20.81, 22.132], [-11.274, 18.018, 22.132], [-15.564, 17.088, 22.132], [-5.916, 13.366, 22.132]]}, "run_times": ["search of a film's placings with PET-MAD (128 atoms): 140 s on 16 vCPUs (AMD EPYC).", "r²SCAN+rVV10 relaxation of a slab, 5 runs (56 to 128 atoms): 70 to 340 s each on 16 vCPUs (AMD EPYC, Intel Xeon).", "r²SCAN+rVV10 levels of a slab (128 atoms): 94 s on 16 vCPUs (Intel Xeon)."]}